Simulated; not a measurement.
{"material": "amorphous Nd₀.₆Sc₀.₄O₁.₅ on GaN", "family": "amorphous insulators on GaN and silicon carbide", "design": {"channel": "GaN", "host": "Nd", "guest": "Sc", "share": 0.4, "nitrogen": 0}, "what": "one periodic stack of amorphous Nd₀.₆Sc₀.₄O₁.₅ and GaN(0001), with two interfaces", "formula": "Ga120Nd24Sc16H18N120O69", "method": "Quenched from the melt with the learned potential PET-MAD, and partly relaxed in r²SCAN (our DFT code) with the channel's inner planes held. The barriers use this stack's line-up, HSE06 edges for the channel, and dielectric-dependent PBE0 edges for the vibrating glass. The channel is two mirrored halves, whose backs are capped with hydrogen and face each other across a gap.", "check_against_measurements": {"summary": "Barriers for holes were compared with 18 photoemission values from three groups, mostly of simple oxides on GaN. A change of insulator within one group's values was 0.63 eV off, against 1.03 eV for predicting no change, but among the metal oxides alone it was hardly better than predicting no change. Barriers for electrons failed the same check (1.6 eV off, no better than no change), and oxynitrides, the interface's own dipole and the other properties are unchecked.", "properties": {"barrier for holes": {"bar": "missed, with an error in a change of 0.63 eV, where 0.5 was allowed and predicting no change gives 1.03", "least_change_taken_as_resolved": "0.65 eV"}}, "failed": {"barrier for electrons": "an error in a change of 1.63 eV, against a bar of 0.50 and 1.60 for predicting no change"}}, "known_limit": "Against 12 measured cases on GaN and SiC, ten of this method's conduction edges were within about 0.8 eV, as often high as low. MgO's was about 3 eV too low, and that of an oxide of Al and Ti 1.5 eV too high. So a change in the barrier for electrons between insulators was no better than predicting none. Where our DFT code holds a lanthanide's 4f shell in the core, it uses pslibrary's PAW files with an added f projector. That projector was set by agreement with VASP, so a repeat in VASP isn't wholly independent.", "caveats": ["The learned potential treated Nd as La. DFT has Nd with its 4f shell in the core, so the edges leave out any 4f levels.", "By our own rule, a cell is partly crystallised if its cations' strongest Bragg peak is over half a perfect crystal's. Glassy ones have 0.15 to 0.4 of it, and some lie between.", "The hybrid's gaps of these glasses can miss those of real films by about 2 eV either way. Silica's is 9.9 eV against a measured 8.9 (Afanas'ev and Stesmans, 2000), and MgO's barriers on GaN are 2.3 eV for holes and 0.1 for electrons, against a measured 1.2 and 2.8 (Supardan and colleagues, 2019)."], "quench_ps": 13.8, "partly_crystallised": false, "strongest_bragg_peak_of_the_cations": 0.473, "barriers_ev": {"electrons": 1.397, "holes": 0.761}, "r2scan_gap_at_one_k_point_ev": 2.277, "largest_force_left_ev_angstrom": 0.063, "structure_from_learned_potential": {"lattice_angstrom": [[9.567, 5.524, 0.0], [-9.567, 5.524, 0.0], [0.0, 0.0, 46.9]], "sites_fractional": [["Ga", 0.9863, 0.4909, 0.6007], ["Ga", 0.1682, 0.8305, 0.6008], ["Ga", 0.0007, 0.9984, 0.5913], ["Ga", 0.1628, 0.3349, 0.598], ["Ga", 0.3296, 0.6688, 0.5916], ["Ga", 0.3273, 0.1636, 0.6014], ["Ga", 0.4987, 0.4994, 0.5983], ["Ga", 0.6633, 0.833, 0.6005], ["Ga", 0.5038, 0.023, 0.5982], ["Ga", 0.6487, 0.3142, 0.5964], ["Ga", 0.8312, 0.6681, 0.5999], ["Ga", 0.8295, 0.163, 0.5999], ["N", 0.1565, 0.6588, 0.5852], ["N", 0.3279, 0.9992, 0.5851], ["N", 0.1645, 0.1691, 0.5841], ["N", 0.3324, 0.5021, 0.5843], ["N", 0.4975, 0.8422, 0.5869], ["N", 0.4898, 0.3296, 0.5844], ["N", 0.6643, 0.6686, 0.5851], ["N", 0.8312, 0.9969, 0.5854], ["N", 0.6739, 0.1653, 0.5815], ["N", 0.8204, 0.4936, 0.5863], ["N", 0.0028, 0.8313, 0.5847], ["N", 0.9941, 0.3302, 0.5852], ["Ga", 0.1632, 0.6654, 0.5427], ["Ga", 0.3323, 0.0001, 0.5435], ["Ga", 0.1686, 0.1684, 0.5423], ["Ga", 0.3335, 0.4989, 0.5422], ["Ga", 0.5017, 0.8366, 0.543], ["Ga", 0.4983, 0.3325, 0.5429], ["Ga", 0.6668, 0.6669, 0.5435], ["Ga", 0.8317, 0.0003, 0.5427], ["Ga", 0.6681, 0.1667, 0.5413], ["Ga", 0.8315, 0.499, 0.5438], ["Ga", 0.0005, 0.8313, 0.5425], ["Ga", 0.9985, 0.3329, 0.5435], ["N", 0.0, 0.5, 0.5292], ["N", 0.1667, 0.8333, 0.5292], ["N", 0.0, 0.0, 0.5292], ["N", 0.1667, 0.3333, 0.5292], ["N", 0.3333, 0.6667, 0.5292], ["N", 0.3333, 0.1667, 0.5292], ["N", 0.5, 0.5, 0.5292], ["N", 0.6667, 0.8333, 0.5292], ["N", 0.5, 0.0, 0.5292], ["N", 0.6667, 0.3333, 0.5292], ["N", 0.8333, 0.6667, 0.5292], ["N", 0.8333, 0.1667, 0.5292], ["Ga", 0.0, 0.5, 0.4875], ["Ga", 0.1667, 0.8333, 0.4875], ["Ga", 0.0, 0.0, 0.4875], ["Ga", 0.1667, 0.3333, 0.4875], ["Ga", 0.3333, 0.6667, 0.4875], ["Ga", 0.3333, 0.1667, 0.4875], ["Ga", 0.5, 0.5, 0.4875], ["Ga", 0.6667, 0.8333, 0.4875], ["Ga", 0.5, 0.0, 0.4875], ["Ga", 0.6667, 0.3333, 0.4875], ["Ga", 0.8333, 0.6667, 0.4875], ["Ga", 0.8333, 0.1667, 0.4875], ["N", 0.1667, 0.6667, 0.4738], ["N", 0.3333, 1.0, 0.4738], ["N", 0.1667, 0.1667, 0.4738], ["N", 0.3333, 0.5, 0.4738], ["N", 0.5, 0.8333, 0.4738], ["N", 0.5, 0.3333, 0.4738], ["N", 0.6667, 0.6667, 0.4738], ["N", 0.8333, 1.0, 0.4738], ["N", 0.6667, 0.1667, 0.4738], ["N", 0.8333, 0.5, 0.4738], ["N", 0.0, 0.8333, 0.4738], ["N", 1.0, 0.3333, 0.4738], ["Ga", 0.1667, 0.6667, 0.4321], ["Ga", 0.3333, 1.0, 0.4321], ["Ga", 0.1667, 0.1667, 0.4321], ["Ga", 0.3333, 0.5, 0.4321], ["Ga", 0.5, 0.8333, 0.4321], ["Ga", 0.5, 0.3333, 0.4321], ["Ga", 0.6667, 0.6667, 0.4321], ["Ga", 0.8333, 1.0, 0.4321], ["Ga", 0.6667, 0.1667, 0.4321], ["Ga", 0.8333, 0.5, 0.4321], ["Ga", 0.0, 0.8333, 0.4321], ["Ga", 1.0, 0.3333, 0.4321], ["N", 0.0, 0.5, 0.4185], ["N", 0.1667, 0.8333, 0.4185], ["N", 0.0, 0.0, 0.4185], ["N", 0.1667, 0.3333, 0.4185], ["N", 0.3333, 0.6667, 0.4185], ["N", 0.3333, 0.1667, 0.4185], ["N", 0.5, 0.5, 0.4185], ["N", 0.6667, 0.8333, 0.4185], ["N", 0.5, 0.0, 0.4185], ["N", 0.6667, 0.3333, 0.4185], ["N", 0.8333, 0.6667, 0.4185], ["N", 0.8333, 0.1667, 0.4185], ["Ga", 0.0, 0.5, 0.3767], ["Ga", 0.1667, 0.8333, 0.3767], ["Ga", 0.0, 0.0, 0.3767], ["Ga", 0.1667, 0.3333, 0.3767], ["Ga", 0.3333, 0.6667, 0.3767], ["Ga", 0.3333, 0.1667, 0.3767], ["Ga", 0.5, 0.5, 0.3767], ["Ga", 0.6667, 0.8333, 0.3767], ["Ga", 0.5, 0.0, 0.3767], ["Ga", 0.6667, 0.3333, 0.3767], ["Ga", 0.8333, 0.6667, 0.3767], ["Ga", 0.8333, 0.1667, 0.3767], ["N", 0.1667, 0.6667, 0.3631], ["N", 0.3333, 1.0, 0.3631], ["N", 0.1667, 0.1667, 0.3631], ["N", 0.3333, 0.5, 0.3631], ["N", 0.5, 0.8333, 0.3631], ["N", 0.5, 0.3333, 0.3631], ["N", 0.6667, 0.6667, 0.3631], ["N", 0.8333, 1.0, 0.3631], ["N", 0.6667, 0.1667, 0.3631], ["N", 0.8333, 0.5, 0.3631], ["N", 0.0, 0.8333, 0.3631], ["N", 1.0, 0.3333, 0.3631], ["H", 0.3333, 1.0, 0.3413], ["H", 0.1667, 0.1667, 0.3413], ["H", 0.3333, 0.5, 0.3413], ["H", 0.5, 0.8333, 0.3413], ["H", 0.6667, 0.6667, 0.3413], ["H", 0.6667, 0.1667, 0.3413], ["H", 0.8333, 0.5, 0.3413], ["H", 0.0, 0.8333, 0.3413], ["H", 1.0, 0.3333, 0.3413], ["Ga", 0.9974, 0.5048, 0.9988], ["Ga", 0.1709, 0.8303, 0.0104], ["Ga", 0.9981, 0.9995, 0.9978], ["Ga", 0.1692, 0.3299, 0.0001], ["Ga", 0.3397, 0.6587, 0.0002], ["Ga", 0.3273, 0.1579, 0.0005], ["Ga", 0.5, 0.4893, 0.0003], ["Ga", 0.6666, 0.8268, 0.9994], ["Ga", 0.498, 0.9871, 0.998], ["Ga", 0.6584, 0.3193, 0.999], ["Ga", 0.8237, 0.6568, 0.001], ["Ga", 0.8328, 0.1655, 0.998], ["N", 0.1713, 0.6621, 0.014], ["N", 0.3381, 0.9971, 0.0147], ["N", 0.162, 0.1599, 0.014], ["N", 0.3347, 0.4925, 0.0144], ["N", 0.5012, 0.8274, 0.0139], ["N", 0.4949, 0.3217, 0.0141], ["N", 0.6629, 0.6614, 0.0147], ["N", 0.8329, 0.9971, 0.0123], ["N", 0.6628, 0.1556, 0.0127], ["N", 0.8259, 0.4906, 0.0135], ["N", 0.9998, 0.8297, 0.0126], ["N", 0.0008, 0.3357, 0.0119], ["Ga", 0.1672, 0.6627, 0.0565], ["Ga", 0.3375, 0.0031, 0.0566], ["Ga", 0.1659, 0.1659, 0.0553], ["Ga", 0.3339, 0.4986, 0.0556], ["Ga", 0.5007, 0.8332, 0.0552], ["Ga", 0.5001, 0.3325, 0.0554], ["Ga", 0.6654, 0.6662, 0.0557], ["Ga", 0.833, 1.0, 0.0545], ["Ga", 0.6666, 0.1653, 0.0546], ["Ga", 0.832, 0.498, 0.0551], ["Ga", 0.9972, 0.8336, 0.056], ["Ga", 0.9998, 0.3332, 0.0544], ["N", 0.0, 0.5, 0.069], ["N", 0.1667, 0.8333, 0.069], ["N", 0.0, 0.0, 0.069], ["N", 0.1667, 0.3333, 0.069], ["N", 0.3333, 0.6667, 0.069], ["N", 0.3333, 0.1667, 0.069], ["N", 0.5, 0.5, 0.069], ["N", 0.6667, 0.8333, 0.069], ["N", 0.5, 0.0, 0.069], ["N", 0.6667, 0.3333, 0.069], ["N", 0.8333, 0.6667, 0.069], ["N", 0.8333, 0.1667, 0.069], ["Ga", 0.0, 0.5, 0.1108], ["Ga", 0.1667, 0.8333, 0.1108], ["Ga", 0.0, 0.0, 0.1108], ["Ga", 0.1667, 0.3333, 0.1108], ["Ga", 0.3333, 0.6667, 0.1108], ["Ga", 0.3333, 0.1667, 0.1108], ["Ga", 0.5, 0.5, 0.1108], ["Ga", 0.6667, 0.8333, 0.1108], ["Ga", 0.5, 0.0, 0.1108], ["Ga", 0.6667, 0.3333, 0.1108], ["Ga", 0.8333, 0.6667, 0.1108], ["Ga", 0.8333, 0.1667, 0.1108], ["N", 0.1667, 0.6667, 0.1244], ["N", 0.3333, 1.0, 0.1244], ["N", 0.1667, 0.1667, 0.1244], ["N", 0.3333, 0.5, 0.1244], ["N", 0.5, 0.8333, 0.1244], ["N", 0.5, 0.3333, 0.1244], ["N", 0.6667, 0.6667, 0.1244], ["N", 0.8333, 1.0, 0.1244], ["N", 0.6667, 0.1667, 0.1244], ["N", 0.8333, 0.5, 0.1244], ["N", 0.0, 0.8333, 0.1244], ["N", 1.0, 0.3333, 0.1244], ["Ga", 0.1667, 0.6667, 0.1661], ["Ga", 0.3333, 1.0, 0.1661], ["Ga", 0.1667, 0.1667, 0.1661], ["Ga", 0.3333, 0.5, 0.1661], ["Ga", 0.5, 0.8333, 0.1661], ["Ga", 0.5, 0.3333, 0.1661], ["Ga", 0.6667, 0.6667, 0.1661], ["Ga", 0.8333, 1.0, 0.1661], ["Ga", 0.6667, 0.1667, 0.1661], ["Ga", 0.8333, 0.5, 0.1661], ["Ga", 0.0, 0.8333, 0.1661], ["Ga", 1.0, 0.3333, 0.1661], ["N", 0.0, 0.5, 0.1798], ["N", 0.1667, 0.8333, 0.1798], ["N", 0.0, 0.0, 0.1798], ["N", 0.1667, 0.3333, 0.1798], ["N", 0.3333, 0.6667, 0.1798], ["N", 0.3333, 0.1667, 0.1798], ["N", 0.5, 0.5, 0.1798], ["N", 0.6667, 0.8333, 0.1798], ["N", 0.5, 0.0, 0.1798], ["N", 0.6667, 0.3333, 0.1798], ["N", 0.8333, 0.6667, 0.1798], ["N", 0.8333, 0.1667, 0.1798], ["Ga", 0.0, 0.5, 0.2215], ["Ga", 0.1667, 0.8333, 0.2215], ["Ga", 0.0, 0.0, 0.2215], ["Ga", 0.1667, 0.3333, 0.2215], ["Ga", 0.3333, 0.6667, 0.2215], ["Ga", 0.3333, 0.1667, 0.2215], ["Ga", 0.5, 0.5, 0.2215], ["Ga", 0.6667, 0.8333, 0.2215], ["Ga", 0.5, 0.0, 0.2215], ["Ga", 0.6667, 0.3333, 0.2215], ["Ga", 0.8333, 0.6667, 0.2215], ["Ga", 0.8333, 0.1667, 0.2215], ["N", 0.1667, 0.6667, 0.2352], ["N", 0.3333, 1.0, 0.2352], ["N", 0.1667, 0.1667, 0.2352], ["N", 0.3333, 0.5, 0.2352], ["N", 0.5, 0.8333, 0.2352], ["N", 0.5, 0.3333, 0.2352], ["N", 0.6667, 0.6667, 0.2352], ["N", 0.8333, 1.0, 0.2352], ["N", 0.6667, 0.1667, 0.2352], ["N", 0.8333, 0.5, 0.2352], ["N", 0.0, 0.8333, 0.2352], ["N", 1.0, 0.3333, 0.2352], ["H", 0.3333, 1.0, 0.2569], ["H", 0.1667, 0.1667, 0.2569], ["H", 0.3333, 0.5, 0.2569], ["H", 0.5, 0.8333, 0.2569], ["H", 0.6667, 0.6667, 0.2569], ["H", 0.6667, 0.1667, 0.2569], ["H", 0.8333, 0.5, 0.2569], ["H", 0.0, 0.8333, 0.2569], ["H", 1.0, 0.3333, 0.2569], ["O", 0.5964, 0.4543, 0.7709], ["O", 0.1807, 0.3213, 0.9611], ["Nd", 0.5816, 0.0399, 0.7342], ["Nd", 0.3209, 0.3349, 0.6678], ["O", 0.1291, 0.2741, 0.7038], ["Nd", 0.7712, 0.6943, 0.8686], ["O", 0.4599, 0.9452, 0.9593], ["Sc", 0.7926, 0.6135, 0.7633], ["O", 0.4492, 0.5359, 0.7088], ["O", 0.4182, 0.2562, 0.8102], ["O", 0.3003, 0.3291, 0.7551], ["Sc", 0.9502, 0.1403, 0.7326], ["O", 0.9332, 0.7495, 0.791], ["O", 0.8304, 0.1239, 0.6992], ["O", 0.0398, 0.4915, 0.7031], ["O", 0.37, 0.4344, 0.8514], ["O", 0.8551, 0.7083, 0.6377], ["O", 0.0299, 0.0344, 0.7569], ["O", 0.5027, 0.7881, 0.9024], ["Nd", 0.9785, 0.1259, 0.8615], ["O", 0.9419, 0.4257, 0.8396], ["O", 0.9018, 0.4323, 0.9003], ["O", 0.363, 0.6423, 0.9617], ["O", 0.9193, 0.6951, 0.9067], ["O", 0.5273, 0.4826, 0.9618], ["Nd", 0.6748, 0.2931, 0.6701], ["O", 0.7601, 0.126, 0.8828], ["Nd", 0.2279, 0.4697, 0.7351], ["Nd", 0.4136, 0.2468, 0.8633], ["Sc", 0.3622, 0.7697, 0.9319], ["O", 0.6026, 0.2919, 0.8935], ["O", 0.1267, 0.6444, 0.804], ["O", 0.2909, 0.1642, 0.9052], ["Nd", 0.8371, 0.2295, 0.796], ["O", 0.496, 0.4919, 0.6372], ["O", 0.2607, 0.9194, 0.7868], ["O", 0.8023, 0.1451, 0.6391], ["Nd", 0.191, 0.1989, 0.7928], ["Nd", 0.6029, 0.9204, 0.8547], ["O", 0.9953, 0.724, 0.8481], ["O", 0.0703, 0.2864, 0.8167], ["Sc", 0.5549, 0.7148, 0.7311], ["Sc", 0.7644, 0.2975, 0.8704], ["O", 0.8322, 0.4475, 0.7807], ["Nd", 0.9936, 0.313, 0.6683], ["Nd", 0.0438, 0.8051, 0.9453], ["O", 0.7045, 0.2904, 0.7217], ["O", 0.5717, 0.5777, 0.9023], ["Nd", 0.4547, 0.1186, 0.9311], ["Sc", 0.9229, 0.5752, 0.8166], ["Nd", 0.0948, 0.6448, 0.8828], ["Sc", 0.1695, 0.1679, 0.9374], ["Sc", 0.1596, 0.4981, 0.8235], ["Sc", 0.8957, 0.4356, 0.7343], ["Nd", 0.1257, 0.8875, 0.7427], ["Nd", 0.995, 0.6606, 0.6714], ["Nd", 0.4993, 0.5435, 0.8077], ["O", 0.3656, 0.0468, 0.7289], ["Sc", 0.3826, 0.5791, 0.8812], ["O", 0.6634, 0.8147, 0.9598], ["Nd", 0.6639, 0.6558, 0.6672], ["O", 0.7541, 0.516, 0.6818], ["O", 0.4798, 0.8927, 0.8099], ["O", 0.2371, 0.5573, 0.909], ["O", 0.5441, 0.1733, 0.6265], ["O", 0.6269, 0.2024, 0.8341], ["O", 0.7807, 0.0491, 0.7614], ["O", 0.045, 0.0063, 0.8243], ["O", 0.6628, 0.8324, 0.6996], ["O", 0.9897, 0.3231, 0.7528], ["O", 0.8171, 0.9129, 0.88], ["Nd", 0.3236, 0.0061, 0.6708], ["O", 0.6336, 0.2886, 0.9601], ["O", 0.0259, 0.1779, 0.9107], ["O", 0.1189, 0.8743, 0.6952], ["O", 0.9541, 0.47, 0.6393], ["O", 0.3076, 0.5587, 0.7913], ["O", 0.2913, 0.1105, 0.9625], ["O", 0.8422, 0.1761, 0.9588], ["O", 0.7093, 0.5081, 0.8295], ["O", 0.2794, 0.633, 0.8534], ["O", 0.9991, 0.9947, 0.9573], ["Sc", 0.628, 0.3428, 0.8013], ["O", 0.9256, 0.6359, 0.7335], ["Nd", 0.793, 0.9971, 0.9275], ["Sc", 0.1268, 0.8801, 0.8223], ["O", 0.1931, 0.8154, 0.6387], ["O", 0.8256, 0.6663, 0.9623], ["O", 0.5817, 0.1679, 0.7764], ["O", 0.1657, 0.3495, 0.6366], ["Nd", 0.8266, 0.9019, 0.7936], ["Nd", 0.7317, 0.4813, 0.9306], ["Nd", 0.4726, 0.2886, 0.7353], ["O", 0.655, 0.8361, 0.6392], ["O", 0.5481, 0.0272, 0.682], ["O", 0.3054, 0.0052, 0.8433], ["O", 0.6798, 0.7186, 0.7627], ["O", 0.6419, 0.7449, 0.8323], ["Nd", 0.0313, 0.3806, 0.9356], ["O", 0.2306, 0.8258, 0.9167], ["Sc", 0.6928, 0.9834, 0.6696], ["O", 0.0081, 0.5536, 0.9607], ["Sc", 0.4411, 0.0528, 0.8097], ["Sc", 0.5287, 0.6329, 0.9413], ["Sc", 0.3249, 0.7557, 0.7863], ["O", 0.4086, 0.7608, 0.7461], ["O", 0.4627, 0.2558, 0.6858], ["O", 0.7996, 0.0493, 0.8264], ["O", 0.2689, 0.1409, 0.6386]]}, "structure_after_r2scan": {"lattice_angstrom": [[9.567, 5.524, 0.0], [-9.567, 5.524, 0.0], [0.0, 0.0, 46.9]], "sites_fractional": [["Ga", 0.9887, 0.4955, 0.6014], ["Ga", 0.1722, 0.8352, 0.602], ["Ga", 0.0022, 0.0005, 0.5925], ["Ga", 0.1649, 0.3382, 0.5988], ["Ga", 0.3314, 0.6716, 0.5926], ["Ga", 0.3298, 0.1675, 0.6025], ["Ga", 0.5011, 0.5035, 0.5991], ["Ga", 0.6655, 0.837, 0.6008], ["Ga", 0.5069, 0.0273, 0.599], ["Ga", 0.652, 0.3182, 0.5974], ["Ga", 0.8339, 0.6725, 0.6007], ["Ga", 0.8324, 0.1676, 0.6003], ["N", 0.1593, 0.6632, 0.5856], ["N", 0.3315, 0.0038, 0.5856], ["N", 0.1663, 0.1715, 0.5848], ["N", 0.3346, 0.5051, 0.5846], ["N", 0.4993, 0.8449, 0.5869], ["N", 0.4925, 0.3333, 0.5851], ["N", 0.6665, 0.6722, 0.5854], ["N", 0.8336, 0.0008, 0.5855], ["N", 0.6758, 0.1688, 0.5818], ["N", 0.8225, 0.4974, 0.5866], ["N", 0.0057, 0.8345, 0.585], ["N", 0.997, 0.3347, 0.5854], ["Ga", 0.1634, 0.6659, 0.5432], ["Ga", 0.3327, 0.0007, 0.544], ["Ga", 0.1687, 0.1687, 0.5429], ["Ga", 0.3338, 0.4993, 0.5426], ["Ga", 0.5018, 0.8371, 0.5434], ["Ga", 0.4984, 0.3329, 0.5435], ["Ga", 0.667, 0.6673, 0.5439], ["Ga", 0.8322, 0.0007, 0.5431], ["Ga", 0.6683, 0.167, 0.5417], ["Ga", 0.8314, 0.4993, 0.5442], ["Ga", 0.0009, 0.8319, 0.543], ["Ga", 0.9989, 0.3335, 0.5439], ["N", 0.0, 0.5, 0.5292], ["N", 0.1667, 0.8333, 0.5292], ["N", 0.0, 0.0, 0.5292], ["N", 0.1667, 0.3333, 0.5292], ["N", 0.3333, 0.6667, 0.5292], ["N", 0.3333, 0.1667, 0.5292], ["N", 0.5, 0.5, 0.5292], ["N", 0.6667, 0.8333, 0.5292], ["N", 0.5, 0.0, 0.5292], ["N", 0.6667, 0.3333, 0.5292], ["N", 0.8333, 0.6667, 0.5292], ["N", 0.8333, 0.1667, 0.5292], ["Ga", 0.0, 0.5, 0.4875], ["Ga", 0.1667, 0.8333, 0.4875], ["Ga", 0.0, 0.0, 0.4875], ["Ga", 0.1667, 0.3333, 0.4875], ["Ga", 0.3333, 0.6667, 0.4875], ["Ga", 0.3333, 0.1667, 0.4875], ["Ga", 0.5, 0.5, 0.4875], ["Ga", 0.6667, 0.8333, 0.4875], ["Ga", 0.5, 0.0, 0.4875], ["Ga", 0.6667, 0.3333, 0.4875], ["Ga", 0.8333, 0.6667, 0.4875], ["Ga", 0.8333, 0.1667, 0.4875], ["N", 0.1667, 0.6667, 0.4738], ["N", 0.3333, 1.0, 0.4738], ["N", 0.1667, 0.1667, 0.4738], ["N", 0.3333, 0.5, 0.4738], ["N", 0.5, 0.8333, 0.4738], ["N", 0.5, 0.3333, 0.4738], ["N", 0.6667, 0.6667, 0.4738], ["N", 0.8333, 1.0, 0.4738], ["N", 0.6667, 0.1667, 0.4738], ["N", 0.8333, 0.5, 0.4738], ["N", 0.0, 0.8333, 0.4738], ["N", 1.0, 0.3333, 0.4738], ["Ga", 0.1667, 0.6667, 0.4321], ["Ga", 0.3333, 1.0, 0.4321], ["Ga", 0.1667, 0.1667, 0.4321], ["Ga", 0.3333, 0.5, 0.4321], ["Ga", 0.5, 0.8333, 0.4321], ["Ga", 0.5, 0.3333, 0.4321], ["Ga", 0.6667, 0.6667, 0.4321], ["Ga", 0.8333, 1.0, 0.4321], ["Ga", 0.6667, 0.1667, 0.4321], ["Ga", 0.8333, 0.5, 0.4321], ["Ga", 0.0, 0.8333, 0.4321], ["Ga", 1.0, 0.3333, 0.4321], ["N", 0.0, 0.5, 0.4185], ["N", 0.1667, 0.8333, 0.4185], ["N", 0.0, 0.0, 0.4185], ["N", 0.1667, 0.3333, 0.4185], ["N", 0.3333, 0.6667, 0.4185], ["N", 0.3333, 0.1667, 0.4185], ["N", 0.5, 0.5, 0.4185], ["N", 0.6667, 0.8333, 0.4185], ["N", 0.5, 0.0, 0.4185], ["N", 0.6667, 0.3333, 0.4185], ["N", 0.8333, 0.6667, 0.4185], ["N", 0.8333, 0.1667, 0.4185], ["Ga", 0.0, 0.5, 0.3767], ["Ga", 0.1667, 0.8333, 0.3767], ["Ga", 0.0, 0.0, 0.3767], ["Ga", 0.1667, 0.3333, 0.3767], ["Ga", 0.3333, 0.6667, 0.3767], ["Ga", 0.3333, 0.1667, 0.3767], ["Ga", 0.5, 0.5, 0.3767], ["Ga", 0.6667, 0.8333, 0.3767], ["Ga", 0.5, 0.0, 0.3767], ["Ga", 0.6667, 0.3333, 0.3767], ["Ga", 0.8333, 0.6667, 0.3767], ["Ga", 0.8333, 0.1667, 0.3767], ["N", 0.1667, 0.6667, 0.3631], ["N", 0.3333, 1.0, 0.3631], ["N", 0.1667, 0.1667, 0.3631], ["N", 0.3333, 0.5, 0.3631], ["N", 0.5, 0.8333, 0.3631], ["N", 0.5, 0.3333, 0.3631], ["N", 0.6667, 0.6667, 0.3631], ["N", 0.8333, 1.0, 0.3631], ["N", 0.6667, 0.1667, 0.3631], ["N", 0.8333, 0.5, 0.3631], ["N", 0.0, 0.8333, 0.3631], ["N", 1.0, 0.3333, 0.3631], ["H", 0.3333, 1.0, 0.3413], ["H", 0.1667, 0.1667, 0.3413], ["H", 0.3333, 0.5, 0.3413], ["H", 0.5, 0.8333, 0.3413], ["H", 0.6667, 0.6667, 0.3413], ["H", 0.6667, 0.1667, 0.3413], ["H", 0.8333, 0.5, 0.3413], ["H", 0.0, 0.8333, 0.3413], ["H", 1.0, 0.3333, 0.3413], ["Ga", 0.003, 0.5096, 0.9986], ["Ga", 0.1729, 0.8327, 0.0094], ["Ga", 0.0008, 0.0024, 0.9967], ["Ga", 0.1702, 0.3332, 0.9994], ["Ga", 0.3432, 0.6625, 0.9995], ["Ga", 0.3298, 0.1625, 0.9999], ["Ga", 0.5022, 0.4943, 0.9986], ["Ga", 0.6707, 0.8321, 0.9984], ["Ga", 0.4989, 0.9904, 0.9968], ["Ga", 0.6609, 0.3238, 0.9976], ["Ga", 0.8254, 0.6576, 0.0004], ["Ga", 0.8351, 0.169, 0.9972], ["N", 0.1758, 0.6663, 0.0143], ["N", 0.3396, 0.0005, 0.0142], ["N", 0.1636, 0.1629, 0.0135], ["N", 0.3368, 0.4956, 0.0138], ["N", 0.5048, 0.8321, 0.0132], ["N", 0.498, 0.3273, 0.0133], ["N", 0.6653, 0.6652, 0.014], ["N", 0.8366, 0.0012, 0.012], ["N", 0.6642, 0.1592, 0.0119], ["N", 0.8294, 0.4926, 0.0132], ["N", 0.0015, 0.8322, 0.012], ["N", 0.0025, 0.3384, 0.0119], ["Ga", 0.1679, 0.6635, 0.0563], ["Ga", 0.3377, 0.0034, 0.0561], ["Ga", 0.1658, 0.1663, 0.0549], ["Ga", 0.3342, 0.499, 0.055], ["Ga", 0.5012, 0.8339, 0.0546], ["Ga", 0.5005, 0.3335, 0.0547], ["Ga", 0.6653, 0.6666, 0.0551], ["Ga", 0.8335, 0.0005, 0.0541], ["Ga", 0.6665, 0.1657, 0.0539], ["Ga", 0.8321, 0.4978, 0.0547], ["Ga", 0.9975, 0.8338, 0.0555], ["Ga", 0.0, 0.3336, 0.0541], ["N", 0.0, 0.5, 0.069], ["N", 0.1667, 0.8333, 0.069], ["N", 0.0, 0.0, 0.069], ["N", 0.1667, 0.3333, 0.069], ["N", 0.3333, 0.6667, 0.069], ["N", 0.3333, 0.1667, 0.069], ["N", 0.5, 0.5, 0.069], ["N", 0.6667, 0.8333, 0.069], ["N", 0.5, 0.0, 0.069], ["N", 0.6667, 0.3333, 0.069], ["N", 0.8333, 0.6667, 0.069], ["N", 0.8333, 0.1667, 0.069], ["Ga", 0.0, 0.5, 0.1108], ["Ga", 0.1667, 0.8333, 0.1108], ["Ga", 0.0, 0.0, 0.1108], ["Ga", 0.1667, 0.3333, 0.1108], ["Ga", 0.3333, 0.6667, 0.1108], ["Ga", 0.3333, 0.1667, 0.1108], ["Ga", 0.5, 0.5, 0.1108], ["Ga", 0.6667, 0.8333, 0.1108], ["Ga", 0.5, 0.0, 0.1108], ["Ga", 0.6667, 0.3333, 0.1108], ["Ga", 0.8333, 0.6667, 0.1108], ["Ga", 0.8333, 0.1667, 0.1108], ["N", 0.1667, 0.6667, 0.1244], ["N", 0.3333, 1.0, 0.1244], ["N", 0.1667, 0.1667, 0.1244], ["N", 0.3333, 0.5, 0.1244], ["N", 0.5, 0.8333, 0.1244], ["N", 0.5, 0.3333, 0.1244], ["N", 0.6667, 0.6667, 0.1244], ["N", 0.8333, 1.0, 0.1244], ["N", 0.6667, 0.1667, 0.1244], ["N", 0.8333, 0.5, 0.1244], ["N", 0.0, 0.8333, 0.1244], ["N", 1.0, 0.3333, 0.1244], ["Ga", 0.1667, 0.6667, 0.1661], ["Ga", 0.3333, 1.0, 0.1661], ["Ga", 0.1667, 0.1667, 0.1661], ["Ga", 0.3333, 0.5, 0.1661], ["Ga", 0.5, 0.8333, 0.1661], ["Ga", 0.5, 0.3333, 0.1661], ["Ga", 0.6667, 0.6667, 0.1661], ["Ga", 0.8333, 1.0, 0.1661], ["Ga", 0.6667, 0.1667, 0.1661], ["Ga", 0.8333, 0.5, 0.1661], ["Ga", 0.0, 0.8333, 0.1661], ["Ga", 1.0, 0.3333, 0.1661], ["N", 0.0, 0.5, 0.1798], ["N", 0.1667, 0.8333, 0.1798], ["N", 0.0, 0.0, 0.1798], ["N", 0.1667, 0.3333, 0.1798], ["N", 0.3333, 0.6667, 0.1798], ["N", 0.3333, 0.1667, 0.1798], ["N", 0.5, 0.5, 0.1798], ["N", 0.6667, 0.8333, 0.1798], ["N", 0.5, 0.0, 0.1798], ["N", 0.6667, 0.3333, 0.1798], ["N", 0.8333, 0.6667, 0.1798], ["N", 0.8333, 0.1667, 0.1798], ["Ga", 0.0, 0.5, 0.2215], ["Ga", 0.1667, 0.8333, 0.2215], ["Ga", 0.0, 0.0, 0.2215], ["Ga", 0.1667, 0.3333, 0.2215], ["Ga", 0.3333, 0.6667, 0.2215], ["Ga", 0.3333, 0.1667, 0.2215], ["Ga", 0.5, 0.5, 0.2215], ["Ga", 0.6667, 0.8333, 0.2215], ["Ga", 0.5, 0.0, 0.2215], ["Ga", 0.6667, 0.3333, 0.2215], ["Ga", 0.8333, 0.6667, 0.2215], ["Ga", 0.8333, 0.1667, 0.2215], ["N", 0.1667, 0.6667, 0.2352], ["N", 0.3333, 1.0, 0.2352], ["N", 0.1667, 0.1667, 0.2352], ["N", 0.3333, 0.5, 0.2352], ["N", 0.5, 0.8333, 0.2352], ["N", 0.5, 0.3333, 0.2352], ["N", 0.6667, 0.6667, 0.2352], ["N", 0.8333, 1.0, 0.2352], ["N", 0.6667, 0.1667, 0.2352], ["N", 0.8333, 0.5, 0.2352], ["N", 0.0, 0.8333, 0.2352], ["N", 1.0, 0.3333, 0.2352], ["H", 0.3333, 1.0, 0.2569], ["H", 0.1667, 0.1667, 0.2569], ["H", 0.3333, 0.5, 0.2569], ["H", 0.5, 0.8333, 0.2569], ["H", 0.6667, 0.6667, 0.2569], ["H", 0.6667, 0.1667, 0.2569], ["H", 0.8333, 0.5, 0.2569], ["H", 0.0, 0.8333, 0.2569], ["H", 1.0, 0.3333, 0.2569], ["O", 0.6053, 0.4693, 0.7705], ["O", 0.1763, 0.3257, 0.9605], ["Nd", 0.5861, 0.0511, 0.7344], ["Nd", 0.3269, 0.3452, 0.6684], ["O", 0.1418, 0.296, 0.7024], ["Nd", 0.7813, 0.7056, 0.8668], ["O", 0.4563, 0.9518, 0.958], ["Sc", 0.8026, 0.6294, 0.7636], ["O", 0.4553, 0.553, 0.7077], ["O", 0.4269, 0.2819, 0.8101], ["O", 0.3063, 0.335, 0.7542], ["Sc", 0.9585, 0.1558, 0.7326], ["O", 0.9438, 0.7664, 0.7913], ["O", 0.8419, 0.1395, 0.6986], ["O", 0.0348, 0.5012, 0.7009], ["O", 0.3755, 0.449, 0.8508], ["O", 0.8583, 0.718, 0.6381], ["O", 0.039, 0.0482, 0.7576], ["O", 0.4999, 0.78, 0.9029], ["Nd", 0.9796, 0.134, 0.8596], ["O", 0.9526, 0.4398, 0.84], ["O", 0.8977, 0.4334, 0.9009], ["O", 0.3764, 0.6556, 0.9612], ["O", 0.9149, 0.6945, 0.9054], ["O", 0.528, 0.4959, 0.96], ["Nd", 0.6728, 0.3037, 0.6722], ["O", 0.7564, 0.1256, 0.8829], ["Nd", 0.2407, 0.4768, 0.7347], ["Nd", 0.4221, 0.2644, 0.8628], ["Sc", 0.3549, 0.7705, 0.9313], ["O", 0.6007, 0.2919, 0.8929], ["O", 0.1352, 0.6534, 0.8026], ["O", 0.2998, 0.181, 0.9046], ["Nd", 0.8501, 0.2468, 0.7952], ["O", 0.4996, 0.503, 0.6381], ["O", 0.2657, 0.933, 0.787], ["O", 0.8128, 0.1569, 0.6395], ["Nd", 0.2005, 0.2132, 0.7935], ["Nd", 0.616, 0.9246, 0.8534], ["O", 0.0056, 0.7368, 0.8481], ["O", 0.0761, 0.2985, 0.8154], ["Sc", 0.567, 0.7301, 0.7308], ["Sc", 0.7636, 0.2992, 0.8704], ["O", 0.8391, 0.4579, 0.7811], ["Nd", 1.0, 0.3265, 0.6681], ["Nd", 0.0364, 0.8025, 0.9437], ["O", 0.7092, 0.3008, 0.722], ["O", 0.5983, 0.5877, 0.9018], ["Nd", 0.4554, 0.1302, 0.9309], ["Sc", 0.9342, 0.5878, 0.8164], ["Nd", 0.0853, 0.6409, 0.883], ["Sc", 0.1726, 0.1767, 0.9361], ["Sc", 0.1701, 0.5111, 0.8227], ["Sc", 0.9037, 0.4493, 0.7339], ["Nd", 0.1294, 0.9007, 0.7433], ["Nd", 0.9965, 0.6701, 0.6722], ["Nd", 0.5114, 0.5544, 0.8072], ["O", 0.3676, 0.0505, 0.7291], ["Sc", 0.3744, 0.5857, 0.8808], ["O", 0.6788, 0.8301, 0.9588], ["Nd", 0.6667, 0.6672, 0.6673], ["O", 0.7577, 0.5313, 0.6828], ["O", 0.48, 0.9042, 0.8123], ["O", 0.2281, 0.5587, 0.909], ["O", 0.5532, 0.1815, 0.6278], ["O", 0.6363, 0.2187, 0.8328], ["O", 0.7906, 0.0678, 0.7612], ["O", 0.0488, 0.0216, 0.8242], ["O", 0.677, 0.8443, 0.6992], ["O", 0.0013, 0.341, 0.7522], ["O", 0.8239, 0.9222, 0.879], ["Nd", 0.3274, 0.0146, 0.6732], ["O", 0.6328, 0.2974, 0.9588], ["O", 0.0287, 0.1886, 0.9092], ["O", 0.1214, 0.8826, 0.6956], ["O", 0.9579, 0.4809, 0.6398], ["O", 0.3226, 0.5744, 0.7907], ["O", 0.2947, 0.1219, 0.9619], ["O", 0.8468, 0.1818, 0.9582], ["O", 0.7184, 0.5239, 0.8294], ["O", 0.2765, 0.6439, 0.8542], ["O", 0.0027, 0.9967, 0.9558], ["Sc", 0.6365, 0.3573, 0.801], ["O", 0.9415, 0.6527, 0.7347], ["Nd", 0.8051, 0.0101, 0.9256], ["Sc", 0.1321, 0.8963, 0.8223], ["O", 0.1995, 0.8258, 0.6399], ["O", 0.8263, 0.6566, 0.9621], ["O", 0.5788, 0.1811, 0.7751], ["O", 0.1704, 0.3553, 0.6372], ["Nd", 0.8379, 0.9196, 0.7926], ["Nd", 0.7208, 0.4879, 0.9276], ["Nd", 0.4795, 0.2911, 0.7369], ["O", 0.6587, 0.8455, 0.6393], ["O", 0.5542, 0.0386, 0.6832], ["O", 0.3118, 0.0347, 0.8423], ["O", 0.6919, 0.7357, 0.7628], ["O", 0.6557, 0.7593, 0.8304], ["Nd", 0.0282, 0.3847, 0.9349], ["O", 0.2222, 0.8242, 0.916], ["Sc", 0.7009, 0.9965, 0.67], ["O", 0.0327, 0.5681, 0.961], ["Sc", 0.4474, 0.0668, 0.8098], ["Sc", 0.5429, 0.6533, 0.9392], ["Sc", 0.3356, 0.7702, 0.7861], ["O", 0.4318, 0.7884, 0.7464], ["O", 0.4631, 0.2631, 0.6875], ["O", 0.8052, 0.0638, 0.8254], ["O", 0.2793, 0.1501, 0.6401]]}, "definitions": "The barrier for holes is the channel's valence edge less the insulator's, and that for electrons is the insulator's conduction edge less the channel's. By our own rule, the glass's valence edge passes over one filled level for every 20 anions, which in oxides usually puts it 0.2 to 0.7 eV under the highest, and with nitrogen can put it further. Its conduction edge passes over up to as many empty levels that are spread over fewer than ten atoms.", "run_times": ["r²SCAN and HSE06 on the channel's crystal in our DFT code (4 atoms): 11 s on 16 vCPUs (Intel Xeon).", "melt, quench and vibrations of the glass with PET-MAD, 6 runs (100 atoms): 854 to 1,808 s each on 4 vCPUs (AMD EPYC, Intel Xeon).", "r²SCAN relaxation of the glass in our DFT code, 6 runs (100 atoms): 264 to 701 s each on 16 vCPUs (AMD EPYC, Intel Xeon).", "levels of the glass in our DFT code, once with HSE06 and twice with dielectric-dependent PBE0, 6 runs (100 atoms): 231 to 474 s each on 16 vCPUs (AMD EPYC, Intel Xeon).", "melt and quench of the insulator on the channel with PET-MAD, 10 runs (277 atoms): 620 to 1,529 s each on 16 vCPUs (AMD EPYC, Intel Xeon).", "r²SCAN relaxation of the stack in our DFT code, 10 runs (367 atoms): 399 to 919 s each on 16 vCPUs (AMD EPYC, Intel Xeon)."]}